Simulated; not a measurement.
{"formula": "Ga4SnS7", "space_group": "Pc", "property": "the gap in a hybrid whose share of exact exchange follows the crystal's screening", "method": {"name": "a dielectric-dependent hybrid, starting from the crystal as relaxed in r²SCAN", "program": "dft", "run_in": "DD-r²SCANH with spin–orbit coupling", "in_general": "DD-r²SCANH is r²SCAN with a share 1/ε∞ of exact exchange at every range. Elements beyond Ni bring spin–orbit coupling, except beside some lanthanides. Zero-point motion, narrowing wide gaps by up to 1 eV, is omitted. Allowing for both, over 39 solids (Riemelmoser et al., 2026, Nat. Commun. 17, 8323) its mean error was 0.1 eV for gaps under 4.5 eV and 0.4 above. HSE06 rivals it only below 2 eV. The DFT code gives the permittivity and the levels, and our own scripts find the band edges among them.", "caveats": ["This hybrid has no fitted number, but its authors chose r²SCAN as its base by agreement with measured band gaps, and this crystal may have been among those compared."]}, "notes": ["The DFT code calculated the crystal as relaxed in r²SCAN, with no atom moved, in the dielectric-dependent hybrid DD-r²SCANH, which here is r²SCAN with 18.0% exact exchange at every range."], "values": {"band_gap_by_DD-r²SCANH_in_eV": 3.76, "excess_of_the_least_direct_gap_over_the_band_gap_by_DD-r²SCANH_in_eV": 0.22, "electronic_permittivity_by_r²SCAN": 5.55}, "structure": {"cell": {"a": 7.31, "b": 6.42, "c": 12.515, "beta": 106.36}, "sites": [["Ga", "2a", 0, 0.0605, 0], ["Ga", "2a", 0.2491, 0.4251, 0.508], ["Ga", "2a", 0.3703, 0.2469, 0.2424], ["Ga", "2a", 0.5044, 0.0726, 0.0022], ["Sn", "2a", 0.8489, 0.3677, 0.1984], ["S", "2a", 0.0916, 0.0642, 0.1915], ["S", "2a", 0.2163, 0.2435, 0.9294], ["S", "2a", 0.3629, 0.4198, 0.6924], ["S", "2a", 0.4771, 0.2628, 0.4367], ["S", "2a", 0.6029, 0.0608, 0.1935], ["S", "2a", 0.7325, 0.2586, 0.9565], ["S", "2a", 0.9626, 0.2702, 0.4358]], "relaxed_in": "r²SCAN", "starting_structure": "a measured one from the Crystallography Open Database"}, "notes_on_the_results": {"notes": ["That share is the inverse of the electronic permittivity, which by perturbation theory in r²SCAN is 5.55, the mean of the principal values 5.22, 5.70 and 5.74.", "Band gap in DD-r²SCANH, with spin–orbit coupling: 3.76 eV, indirect, from the zone-boundary point k = (0.5, 0, 0) to Γ. The least direct gap is 3.99 eV, at Γ. Without the coupling the band gap is 3.77 eV. The change that the coupling makes was found on a coarser k-mesh. Here k is in the reciprocal axes of the conventional cell."]}, "run_times": {"this_calculation": ["r²SCAN DFPT permittivity and Born charges with their ground state (24 atoms, 36 k-points, further k-points of its own for the field's response): 62 s on 16 vCPUs (AMD EPYC).", "r²SCAN-based global hybrid single point with band energies (24 atoms, 24 k-points, bands at 4 k-points): 3.1 min on 32 vCPUs (AMD EPYC).", "r²SCAN-based global hybrid single point with band energies (24 atoms, 9 k-points, bands at 7 k-points): 3.2 min on 16 vCPUs (AMD EPYC).", "r²SCAN+SOC single point with band energies (24 atoms, 12 k-points, with a search for the band edges over many further k-points): 31 s on 16 vCPUs (AMD EPYC).", "r²SCAN-based global hybrid+SOC single point with band energies (24 atoms, 9 k-points, bands at 2 k-points): 5.5 min on 32 vCPUs (AMD EPYC).", "Together these used 5.9 vCPU-hours."]}}